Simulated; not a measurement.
{"formula": "MgO", "space_group": "P6_3mc", "property": "electric field gradients and quadrupole couplings", "method": {"name": "r²SCAN", "program": "dft", "known_error": "In our tests on 74 crystals, 83 quadrupole couplings of various elements lay typically 10% from the measured ones, and within 25% four times in five, though small ones can be far off."}, "notes": ["The gradients are for atoms at rest. Vzz is the tensor's principal value of largest size. A coupling is the size of eQVzz/h, for the isotope's tabulated quadrupole moment Q (Stone, IAEA, INDC(NDS)-0833, 2021).", "The remaining notes are on the crystal's structure and ground state.", "The gap in r²SCAN is typically 20 to 30% too narrow, by our tests."], "structure": {"cell": {"a": 3.289, "c": 5.031}, "sites": [["Mg", "2b", "1/3", "2/3", 0], ["O", "2b", "1/3", "2/3", 0.3951]], "relaxed_in": "r²SCAN", "starting_structure": "a calculated one from the Open Quantum Materials Database"}, "values": {"sites": {"Mg": {"Vzz_1e21_V_per_m2": 0.68, "asymmetry": 0.0, "Vzz_axis": "along c (towards a neighbouring O)", "isotope": "25Mg", "quadrupole_coupling_size_MHz": 3.28, "highest_NQR_line_MHz": 0.985}, "O": {"Vzz_1e21_V_per_m2": -0.196, "asymmetry": 0.0, "isotope": "17O", "quadrupole_coupling_size_MHz": 0.121, "highest_NQR_line_MHz": 0.036}}}, "ground_state": {"method": "r²SCAN", "program": "dft", "energy_above_hull_meV_per_atom": 114, "magnetic_order": "none"}, "notes_on_the_results": {"notes": ["The remaining notes are on the crystal's structure and ground state.", "The crystal lies 114 meV per atom above another structure of this formula, a measured one (COD 9006768) in space group Fm-3m."]}, "run_times": {"this_property": ["r²SCAN single point with electric field gradients (4 atoms, 968 k-points): 4 s on 4 vCPUs (AMD EPYC)."]}}